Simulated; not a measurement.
{"formula": "Ba2HgS5", "space_group": "Pnma", "property": "relaxed structure and ground state", "method": {"name": "r²SCAN-L", "program": "VASP 6.6.1", "in_general": "The crystal is relaxed with density functional theory in VASP, a plane-wave PAW code, using r²SCAN-L, a meta-GGA functional that takes the density's Laplacian in place of the orbitals' kinetic energy, with spin. DFT starts from a learned potential's guess (PET-MAD or PET-OMat) where that lies near the starting structure, and from the starting structure too where the guess goes far. A few collinear magnetic orders are tried wherever a moment survives, and the relaxation keeps the starting symmetry unless such an order lowers it. All this is at 0 K, for perfectly ordered crystals, without zero-point energy, spin–orbit coupling, a Hubbard U or long-range dispersion forces. VASP gives the energies, forces and stresses, and our own optimiser moves the atoms and the cell, with the stress corrected for the finite cutoff. With moments it converges badly in VASP at these settings. In our tests on 16 small magnets a tenth of its runs failed, and only four crystals had a result after four or more hours on 16 CPUs. Four elements that it doesn't take here converged in it to energies that seem too low by over 0.1 eV per atom, and a compound could do the same.", "caveats": ["In our tests this functional took one or more elements, which it isn't run on, to energies that seem too low by over 0.1 eV per atom. A compound could do the same."]}, "structure": {"cell": {"a": 12.227, "b": 8.708, "c": 8.396}, "sites": [["Ba", "8d", 0.1889, 0.006, 0.1429], ["Hg", "4c", 0.4913, 0.25, 0.9864], ["S", "4c", 0.1779, 0.25, 0.4423], ["S", "4c", 0.3047, 0.25, 0.9094], ["S", "4c", 0.4731, 0.25, 0.4315], ["S", "8d", 0.0675, 0.5515, 0.805]], "relaxed_in": "r²SCAN-L", "starting_structure": "a measured one from the Crystallography Open Database", "before_relaxation": {"space_group": "Pnma", "cell": {"a": 12.19, "b": 8.677, "c": 8.371}, "sites": [["Ba", "8d", 0.1895, 0.0067, 0.1435], ["Hg", "4c", 0.491, 0.25, 0.9878], ["S", "4c", 0.177, 0.25, 0.4436], ["S", "4c", 0.3062, 0.25, 0.9091], ["S", "4c", 0.4736, 0.25, 0.4327], ["S", "8d", 0.0674, 0.5513, 0.8046]]}}, "values": {"volume_Å3_per_atom": 27.93, "density_g_per_cm3": 4.72, "formation_energy_eV_per_atom": -1.314, "band_gap_eV": 1.77, "least_direct_gap_eV": 1.77, "magnetic_order": "none"}, "measured": ["Measured at an unlisted temperature: a = 12.190 Å, b = 8.677 Å and c = 8.371 Å (Islam et al., Inorganic Chemistry, 2014; COD 4338118). The relaxed volume is 1.0% larger. In the measured cell, the relaxed fractional coordinates put every atom within 0.02 Å of its measured place."], "notes_on_the_results": {"notes": ["Relaxed Ba₂HgS₅: space group Pnma, 32 atoms in the primitive cell, 27.93 Å³ per atom, 4.72 g/cm³", "Neighbours: Ba has 9 S at 3.16 to 3.47 Å. Hg has 4 S (1 at 2.36, 1 at 2.37 and 2 at 3.26 Å, the nearest two 179° apart) [HgS₄, with angles of 64, 90, 91 and 179°; 3 more S at 3.71 to 3.74 Å]. S1 has 1 Hg at 2.36 Å and 4 Ba (2 at 3.23 and 2 at 3.29 Å). S2 has 1 Hg at 2.37 Å and 4 Ba (2 at 3.16 and 2 at 3.22 Å). S3 has 2 S at 2.09 Å (112° apart) and 4 Ba (2 at 3.45 and 2 at 3.47 Å). S4 has 1 S at 2.09 Å, 3 Ba (1 at 3.19, 1 at 3.24 and 1 at 3.30 Å) and 1 Hg at 3.26 Å.", "Formation energy: −1.314 eV per atom, from bcc Ba (space group Im-3m), fcc Hg (space group Fm-3m, not its usual form) and orthorhombic S₈ (space group Fddd).", "Magnetism: no moments survive from a start with parallel spins.", "Band gap (r²SCAN-L): 1.77 eV, direct, at a point near k = (0, 0, 0.42). Here k is in the reciprocal axes of the conventional cell."]}, "run_times": {"this_calculation": ["The learned potential PET-MAD, first guess at the structure, which DFT may not use (32 atoms): 11 s on 4 vCPUs (AMD EPYC).", "VASP, r²SCAN-L single point, 2 runs (32 atoms): 9.9 min (8 k-points, spin-polarised, light settings) and 16 min (24 k-points) on 16 vCPUs (AMD EPYC).", "The learned potential PET-OMat, finite-difference Hessian to precondition DFT's relaxation (32 atoms): 12 s on 4 vCPUs (AMD EPYC).", "VASP, r²SCAN-L relaxation (32 atoms, 8 k-points, 3 steps): 19 min on 16 vCPUs (AMD EPYC).", "VASP, r²SCAN-L single point with band energies (32 atoms, 18 k-points, bands at 59 k-points): 38 min on 16 vCPUs (AMD EPYC).", "Together these used 22 vCPU-hours."]}}